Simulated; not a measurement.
{"formula": "VW2Mo5", "space_group": "I4/mmm", "property": "surface energy and work function", "of": {"face": "(1 0 1)", "terminations": ["VWMo2, with WMo3 at 2.22 Å beneath it as cut", "WMo3, with VWMo2 at 2.22 Å beneath it as cut"]}, "method": {"name": "r²SCAN on a slab", "program": "dft", "known_error": "In our r²SCAN tests, work functions were 0.2 eV too low on average and up to 0.7 (37 faces of 16 crystals), and five elements' mean surface energies within 21% of measurement; compounds' are untested."}, "notes": ["The surface stress is rough: in our test on one face of a metal, it went from 0.8 to 1.9 N/m with the mesh and the thickness.", "The cut breaks 21.6 Mo–Mo (2.72 to 3.14 Å), 18.0 W–Mo (2.72 to 3.14 Å), 10.8 V–Mo (2.72 to 3.14 Å), 3.6 V–W (3.14 Å) and 3.6 W–W (3.14 Å) bonds per nm², for the two new faces together.", "The slab's two sides differ, so its energy and stress are their means, and any pair of numbers is in the order of the terminations.", "The slab is bare and stoichiometric. A learned potential (PET-OMat) chose its cut and starting positions, from which r²SCAN relaxed it, with its middle held. A reconstruction may have been missed, and no other thickness was tried.", "The values leave out spin–orbit coupling."], "structure": {"cell": {"a": 6.274, "c": 6.27}, "sites": [["V", "2a", 0, 0, 0], ["W", "4c", 0, 0.5, 0], ["Mo", "2b", 0, 0, 0.5], ["Mo", "8f", 0.25, 0.25, 0.25]], "relaxed_in": "r²SCAN", "starting_structure": "a calculated one from the Alexandria database", "slab": {"atoms": 24, "thickness_A": 13.3, "surface_cell": {"a": 5.43, "b": 5.43, "gamma": 70.5}}}, "values": {"mean_surface_energy_J_per_m2": 3.17, "work_function_eV": [4.64, 4.63], "mean_tensile_surface_stress_averaged_over_directions_N_per_m": 3.3, "outer_atoms_move_out_from_slab_middle_A": [{"W": -0.11, "V": -0.15, "Mo": -0.05}, {"W": -0.11, "Mo": -0.08}]}, "ground_state": {"method": "r²SCAN", "program": "dft", "energy_above_hull_meV_per_atom": 7, "magnetic_order": "none"}, "run_times": {"this_property": ["The learned potential PET-OMat, first guess at the structure, which DFT may not use (8 atoms): 9 s on 4 vCPUs (AMD EPYC).", "The learned potential PET-OMat, screening and relaxations of candidate slabs, 3 runs (at most 112 atoms): from 21 s (1 face) to 1.8 min (12 faces) on 16 vCPUs, summing to 2.9 min.", "r²SCAN relaxation in a fixed cell, 4 runs (cell with vacuum): from 39 s (32 atoms, 36 k-points, 6 steps) to 72 s (24 atoms, 49 k-points, 5 steps) on 16 vCPUs, summing to 3.4 min.", "r²SCAN single point, 4 runs (cell with vacuum): from 26 s (24 atoms, 100 k-points) to 85 s (32 atoms, 81 k-points) on 16 vCPUs, summing to 4.2 min.", "r²SCAN single point, 3 runs (8 atoms): from 62 s (1,500 k-points) to 2.0 min (1,701 k-points) on 4 vCPUs (Intel Xeon), summing to 4.1 min.", "Together these used 3.1 vCPU-hours.", "These runs were for 4 cuts of its faces together."]}}